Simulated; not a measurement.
{"formula": "Au8Al2Ge", "space_group": "C2/m", "property": "orbital make-up of the electronic states", "method": {"name": "r²SCAN, with Löwdin's projections of the states", "program": "our DFT code", "known_error": "In our tests on 61 crystals, our DFT code and VASP agreed within 0.05 eV on a centre and 1 point on a share nine times in ten, but another choice of orbitals often changes a share by 10 to 60% of itself, and typically moves a centre by 0.1 eV, or by 0.3 for an early metal's d and 0.7 for a metal's p."}, "notes": ["Our DFT code projects the states on free atoms' orbitals, made orthogonal by Löwdin's method, and our own script averages over energy, so counts and shares are approximate.", "A shell's centre is the mean energy of the middle 80% of its filled states, over all its element's atoms, and its marks are the means around their 10% and 90% points. Its count includes its share of the bonds, so a formally empty shell has one too.", "Energies are from the Fermi level, and states are counted down to −12 eV, or −17 for Al 3p, Ge 4s and Ge 4p. A shell may have gaps between its marks, so its centre is a mean and needn't be a level. Weight in a distant band can pull a mark far out, and the centre too.", "Densities of states are of both spins, and are converged to about 5%, except beside narrow peaks and in dips. Those at the Fermi level are averaged over about 0.1 eV, so beside a steep edge they take in its tail.", "These states are calculated without spin–orbit coupling, which would split Au 5d."], "caution": "Some of these results are doubtful; see the notes after them.", "structure": {"cell": {"a": 14.933, "b": 3.996, "c": 6.577, "beta": 104.16}, "sites": [["Au", "4i", 0.0989, 0, 0.4792], ["Au", "4i", 0.1733, 0, 0.9439], ["Au", "4i", 0.3275, 0, 0.7347], ["Au", "4i", 0.4658, 0, 0.2552], ["Al", "4i", 0.2937, 0, 0.3224], ["Ge", "2a", 0, 0, 0]], "relaxed_in": "r²SCAN", "starting_structure": "a calculated one from the Alexandria database"}, "values": {"filled_shells": {"Au 5d": {"electrons_per_atom": 9.7, "centre_eV": -5.04, "lower_mark_eV": -6.9, "upper_mark_eV": -3.2}, "Al 3p": {"electrons_per_atom": 2.5, "centre_eV": -4.73, "lower_mark_eV": -8.2, "upper_mark_eV": -0.8}, "Ge 4s": {"electrons_per_atom": 1.8, "centre_eV": -8.28, "lower_mark_eV": -10.8, "upper_mark_eV": -1.6}, "Ge 4p": {"electrons_per_atom": 2.9, "centre_eV": -4.05, "lower_mark_eV": -7.3, "upper_mark_eV": -0.7}}, "states_at_the_fermi_level_per_eV_per_atom": 0.25, "mean_states_per_eV_per_atom_in_ranges_from_the_fermi_level": {"−1.5 to 0 eV": 0.29, "−0.3 to 0 eV": 0.26, "0 to 0.3 eV": 0.26, "0 to 1.5 eV": 0.31}, "shares_at_the_fermi_level_percent": {"Au 5d": 22, "Al 3p": 20, "Ge 4p": 15, "Ge 4s": 3, "the rest": 40}, "states_at_the_fermi_level_per_eV_per_atom_of_its_element": {"Au 5d": 0.075, "Al 3p": 0.28, "Ge 4s": 0.09, "Ge 4p": 0.43}}, "ground_state": {"method": "r²SCAN", "program": "our DFT code", "energy_above_hull_meV_per_atom": 70, "magnetic_order": "none"}, "notes_on_the_results": {"notes": ["Within 1.5 eV of the Fermi level the density of states, per eV and atom and averaged over about 0.1 eV, is highest (0.36) at +1.35 eV. Within 1.5 eV of the Fermi level it is lowest (0.25) at +0.05 eV.", "The rest of the states lies in shells that aren't named, such as most elements' outer s, or in no orbital, as between the atoms. At the Fermi level it is so large that the named shells are a poor description. Most metals' empty p shells aren't projected on, so their neighbours' counts and shares take in part of that weight."]}, "run_times": {"this_property": ["Our DFT code, r²SCAN single point with density of states (11 atoms, 486 k-points, 3,179-point k-mesh for the density of states): 74 s on 16 vCPUs (AMD EPYC)."]}}